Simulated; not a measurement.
{"what": "The passage of one Ni atom through monolayer 1H-MoS₂ with no defect, at 4% biaxial tension.", "series": ["Metals through monolayer 1H-MoS₂ with no defect, at 4% biaxial tension (the metal changes)", "Ni through monolayer 1H-MoS₂ with no defect, under biaxial tension (the strain changes)"], "method": "Plane-wave PAW DFT in our DFT code, with a smooth cutoff about 480 eV, Gaussian smearing of 0.01 eV, a dipole correction and a search for lower electronic states at each minimum and top. Structures, and every value that names no other method, are from r²SCAN+rVV10 on Γ alone, at its own lattice constant. The values of HSE06+rVV10, rev-vdW-DF2, RPBE are single points at those structures, and not their own minima or saddles. HSE06's rVV10 has our DFT code's own fitted damping. RPBE has no dispersion. Each value under energies includes the change that r²SCAN+rVV10 gave on a Γ-centred 3×3 k-mesh. The periodic cell is neutral, with one guest, and the sheet free-standing, with no substrate, metal film or field. Energies are static, with no zero-point or thermal terms, and with collinear spin and no spin–orbit coupling.", "search": "The learned potential PET-MAD-S 1.6 proposed the structures: it dropped the atom on up to ten spots of each face (or of one, where they're alike) and put it at 16 random places in the sheet, all within 2.5 Å of the cell's middle, and relaxed 8 ways through, of which 3 had their minima relaxed in DFT. The minima and tops given here were then relaxed in r²SCAN+rVV10, with every atom free and the cell fixed, the tops by a climbing elastic band. The atom was also dropped on any of the usual sites that those lacked in r²SCAN+rVV10 itself. The path is the lowest over all those hops, which may be joined through copies by symmetry. Hops that looked far lower than the highest weren't climbed. No path was tried on which the atom stays behind in place of one of the sheet's, so a lower route may exist. The landings and the path were chosen on the coarser k-mesh. In choosing the deepest minimum, one more within 0.15 eV of the lowest was also compared on the finer one.", "lab_check": "The barriers are unchecked, as we found no measured one for a metal's passage through a known opening. Against related measurements, mostly on supported sheets or bulk crystals, r²SCAN+rVV10 missed two of our marks. Taking a top under the free atom's energy plus 0.3 eV as passable, it gave 4 of 5 reported outcomes (3 of them inferred with DFT's help), but not the only one that was blocked, Au at bilayer silica. For K on graphene it gave a binding 46% (0.46 eV) stronger, and a height just over 7% lower, than those on graphite, against marks of 25% and 7%. It met our marks on 6 bond lengths in graphene's holes (1.2% off on average; 4 are EXAFS fits of N-doped carbon powders) and on adatoms' sites and magnetism (5 of 6 right, but not Co's site).", "known_errors": "The search can miss a lower path or minimum. A second one, with other random starts and twice the effort, moved 5 of 58 random cases' barriers by over 0.1 eV: one down by 0.4 eV (53%), and four up by 8 to 14%. Another learned potential led DFT to a barrier over 0.1 eV lower in 2 of 27 (by 4 to 5%), and to such a deeper minimum in 1 of 28 (by 7% of its binding). Cells about twice as large moved 10 barriers by 0.05 eV on average (1.5% of their mean, but 45% of the smallest), and their binding energies by up to 7%, though the cases that depend most on the k-mesh weren't among them. In 4 cases VASP, on the same structures, differed by up to 0.02 eV in the barrier (at most 8%) and up to 0.13 eV in the binding energy (29% of that one).", "definitions": "A minimum counts if the guest has pulled none of the sheet's atoms from its place, or else only where no other was found. A landing is the lowest such one that an atom dropped from that side relaxed into, which can lie within the sheet, or at which the proposed paths stopped at over 2.1 Å from the middle on that side, if the way from there has the same top. A barrier is the path's top over that landing, so it leaves out the energy to get away again afterwards. The binding energy is the free atom's and the empty sheet's, less that of the deepest minimum that counts, which needn't lie on the path. A height is over the sheet's middle plane, as that lies about the atom. The solid metal is fcc Ni.", "empty_sheet": {"cell": "Mo27S54", "unstrained_lattice_constant_A": 3.172, "faces_are_alike": true, "widest_straight_channel_radius_to_the_nuclei_A": 1.9, "cell_moment_muB": {"r²SCAN+rVV10": 0.0, "HSE06+rVV10": 0.0, "rev-vdW-DF2": 0.0, "RPBE": 0.0}, "highest_filled_and_lowest_empty_level_from_the_upper_vacuum_eV": {"r²SCAN+rVV10": [-5.91, -5.02], "HSE06+rVV10": [-6.21, -4.96]}}, "free_atom_moment_muB": {"r²SCAN+rVV10": 2.0, "HSE06+rVV10": 2.0, "rev-vdW-DF2": 2.0, "RPBE": 2.0}, "energies": {"barrier_from_above_eV": {"r²SCAN+rVV10": 2.02, "HSE06+rVV10": 1.84, "rev-vdW-DF2": 2.04, "RPBE": 2.31}, "binding_energy_eV": {"r²SCAN+rVV10": 3.43, "HSE06+rVV10": 2.45, "rev-vdW-DF2": 3.58, "RPBE": 2.82}, "top_over_the_free_atom_eV": {"r²SCAN+rVV10": -1.41, "HSE06+rVV10": -0.61, "rev-vdW-DF2": -1.53, "RPBE": -0.51}, "deepest_minimum_over_the_solid_metal_eV": {"r²SCAN+rVV10": 1.41}, "top_over_the_solid_metal_eV": {"r²SCAN+rVV10": 3.43}}, "agreement": {"barrier_from_above": "The 4 functionals span 0.47 eV (23% of r²SCAN+rVV10's value), and agree on the sign.", "binding_energy": "The 4 functionals span 1.13 eV (33% of r²SCAN+rVV10's value), and agree on the sign.", "top_over_the_free_atom": "The 4 functionals span 1.02 eV (72% of r²SCAN+rVV10's value), and agree on the sign."}, "rates": {"about": "log₁₀ of the passages a second of an atom at the upper landing, by Arrhenius's law with an assumed, and not calculated, attempt frequency of 10¹³ per second. It leaves out getting away on the far side, and the atom's leaving by easier ways.", "at_100_C": {"r²SCAN+rVV10": -14.3, "HSE06+rVV10": -11.9, "rev-vdW-DF2": -14.6, "RPBE": -18.2, "spread_in_decades": 6.3}, "at_400_C": {"r²SCAN+rVV10": -2.1, "HSE06+rVV10": -0.8, "rev-vdW-DF2": -2.3, "RPBE": -4.3, "spread_in_decades": 3.5}}, "landing_from_above": {"height_A": 2.44, "nearest_neighbours_A": {"S": [2.13, 2.13, 2.13], "Mo": [2.48]}, "guest_hirshfeld_moment_muB": 0.0, "guest_bader_charge_e": 0.42, "largest_move_of_a_sheet_atom_A": 0.06, "cell_moment_muB": {"r²SCAN+rVV10": 0.0, "HSE06+rVV10": 0.0, "rev-vdW-DF2": 0.0, "RPBE": 0.0}, "highest_filled_and_lowest_empty_level_from_the_upper_vacuum_eV": {"r²SCAN+rVV10": [-5.66, -4.85], "HSE06+rVV10": [-5.98, -4.81]}}, "top_of_the_path": {"height_A": -0.0, "nearest_neighbours_A": {"Mo": [2.25, 2.25, 2.25], "S": [2.44, 2.44, 2.44, 2.44, 2.44, 2.44]}, "guest_hirshfeld_moment_muB": 0.0, "guest_bader_charge_e": 0.23, "largest_move_of_a_sheet_atom_A": 0.34, "cell_moment_muB": {"r²SCAN+rVV10": 0.0, "HSE06+rVV10": 0.0, "rev-vdW-DF2": 0.0, "RPBE": 0.0}, "highest_filled_and_lowest_empty_level_from_the_upper_vacuum_eV": {"r²SCAN+rVV10": [-5.65, -5.15], "HSE06+rVV10": [-6.01, -5.07]}, "energy_of_bending_the_sheet_alone_eV": 2.36}, "path": {"about": "From above to below, in r²SCAN+rVV10, without the finer mesh. Energies count from the landing from above, and the images' include the smearing's entropy.", "steps": [{"minimum_eV": 0.0, "height_A": 2.44, "nearest_neighbours_A": {"S": [2.13, 2.13, 2.13], "Mo": [2.48]}}, {"hop": "not climbed, as it looked far lower than the highest"}, {"minimum_eV": 0.08, "height_A": 1.93, "nearest_neighbours_A": {"S": [2.07, 2.07, 2.07], "Mo": [2.75, 2.75, 2.75]}}, {"hop": "climbed", "top_eV": 2.04, "images_height_A": [1.93, 1.26, 0.67, -0.0, -0.54, -1.0, -1.5, -1.92], "images_eV": [0.08, 0.55, 0.95, 2.04, 1.14, 0.68, 0.34, 0.08], "images_cell_moment_muB": [0, 0, 0, 0, 0, 0, 0, 0]}, {"minimum_eV": 0.08, "height_A": -1.92, "nearest_neighbours_A": {"S": [2.07, 2.07, 2.07], "Mo": [2.74, 2.74, 2.74]}}, {"hop": "climbed", "top_eV": 0.78, "images_height_A": [-1.92, -2.26, -2.45, -2.47, -2.44], "images_eV": [0.08, 0.4, 0.78, 0.41, 0.0], "images_cell_moment_muB": [0, 0, 0, 0, 0]}, {"minimum_eV": 0.0, "height_A": -2.44, "nearest_neighbours_A": {"S": [2.13, 2.13, 2.13], "Mo": [2.48]}}], "higher_paths_tops_eV": [2.36]}, "structures": {"about": "Cartesian positions in Å, from r²SCAN+rVV10, of the guest and of 24 of the sheet's atoms about its way.", "cell": [[14.847, 8.572, 0.0], [-14.847, 8.572, 0.0], [0.0, 0.0, 17.0]], "empty": ["Mo 3.30 1.90 0.00", "Mo 0.00 1.90 0.00", "S 1.65 0.95 1.52", "S 1.65 0.95 -1.52", "S 0.00 3.81 1.52", "S 0.00 3.81 -1.52", "S 3.30 3.81 1.52", "S 3.30 3.81 -1.52", "Mo -3.30 -3.81 0.00", "S -1.65 -4.76 1.52", "S -1.65 -4.76 -1.52", "Mo 0.00 -3.81 0.00", "Mo -1.65 -0.95 0.00", "S 0.00 -1.90 1.52", "S 0.00 -1.90 -1.52", "Mo 1.65 -0.95 0.00", "S 3.30 -1.91 1.52", "S 3.30 -1.91 -1.52", "Mo -4.95 -0.95 0.00", "S -3.30 -1.90 1.52", "S -3.30 -1.90 -1.52", "Mo -3.30 1.91 0.00", "S -1.65 0.95 1.52", "S -1.65 0.95 -1.52"], "landing_from_above": ["Ni 1.64 -0.95 2.44", "Mo 3.32 1.91 0.00", "Mo -0.02 1.91 0.00", "S 1.65 0.99 1.56", "S 1.65 0.96 -1.51", "S 0.00 3.82 1.52", "S 0.00 3.81 -1.52", "S 3.30 3.82 1.52", "S 3.30 3.81 -1.52", "Mo -3.30 -3.81 0.00", "S -1.65 -4.77 1.52", "S -1.65 -4.77 -1.52", "Mo 0.00 -3.83 0.00", "Mo -1.67 -0.94 0.00", "S -0.03 -1.92 1.56", "S -0.01 -1.91 -1.51", "Mo 1.65 -0.95 -0.04", "S 3.33 -1.92 1.56", "S 3.31 -1.91 -1.51", "Mo -4.95 -0.95 0.00", "S -3.31 -1.90 1.52", "S -3.30 -1.90 -1.52", "Mo -3.30 1.91 0.00", "S -1.66 0.96 1.52", "S -1.66 0.96 -1.52"], "top_of_the_path": ["Ni 0.00 0.00 0.00", "Mo 3.34 1.93 0.00", "Mo 0.00 2.25 0.00", "S 1.68 0.97 1.49", "S 1.68 0.97 -1.48", "S 0.00 4.00 1.58", "S 0.00 4.00 -1.58", "S 3.30 3.83 1.52", "S 3.30 3.83 -1.52", "Mo -3.37 -3.85 0.00", "S -1.67 -4.77 1.52", "S -1.67 -4.77 -1.52", "Mo 0.00 -3.85 0.00", "Mo -1.95 -1.12 0.00", "S 0.00 -1.94 1.48", "S 0.00 -1.94 -1.49", "Mo 1.95 -1.12 0.00", "S 3.46 -2.00 1.58", "S 3.46 -2.00 -1.58", "Mo -5.02 -1.00 0.00", "S -3.46 -2.00 1.58", "S -3.46 -2.00 -1.58", "Mo -3.34 1.93 0.00", "S -1.68 0.97 1.49", "S -1.68 0.97 -1.48"]}, "run_times": ["relaxation with r²SCAN+rVV10 in our DFT code (3 atoms): 6 s on 8 vCPUs (AMD EPYC).", "starting structures, relaxed by the learned potential PET-MAD-S 1.6 (81 atoms): 59 s on 4 vCPUs (AMD EPYC).", "r²SCAN+rVV10 relaxations in our DFT code, with searches for lower electronic states, 9 runs (81 to 82 atoms): 120 to 2,503 s each on 16 vCPUs (AMD EPYC, Intel Xeon).", "a search for resting places and paths, by the learned potential PET-MAD-S 1.6 (82 atoms): 977 s on 8 vCPUs (Intel Xeon).", "r²SCAN+rVV10 climbing elastic band in our DFT code, with a search for lower electronic states at its top, 5 runs (82 atoms): 395 to 2,215 s each on 16 vCPUs (AMD EPYC, Intel Xeon 6975P-C).", "single points in our DFT code, with searches for lower electronic states, by r²SCAN+rVV10, rev-vdW-DF2, RPBE, 5 runs (1 to 82 atoms): 107 to 1,036 s each on 16 vCPUs (AMD EPYC, Intel Xeon 6975P-C).", "HSE06+rVV10 single point in our DFT code, started from r²SCAN+rVV10's, with searches for lower electronic states, 2 runs (82 atoms): 1,911 to 5,542 s each on 16 vCPUs (Intel Xeon).", "single points in our DFT code, with searches for lower electronic states, by r²SCAN+rVV10 (81 atoms): 350 s on 16 vCPUs (AMD EPYC).", "HSE06+rVV10 single point in our DFT code, started from r²SCAN+rVV10's, with searches for lower electronic states, 2 runs (1 to 81 atoms): 30 to 38 s each on one H200.", "r²SCAN+rVV10 relaxation of the solid metal in our DFT code (1 atoms): 8 s on 8 vCPUs (AMD EPYC)."]}